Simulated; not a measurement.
{"formula": "Pb2ZrTiO6", "space_group": "P4mm", "property": "electric field gradients and quadrupole couplings", "method": {"name": "r²SCAN", "program": "dft", "known_error": "In our tests on 74 crystals, 83 quadrupole couplings of various elements lay typically 10% from the measured ones, and within 25% four times in five, though small ones can be far off."}, "notes": ["The gradients are for atoms at rest. Vzz is the tensor's principal value of largest size. A coupling is the size of eQVzz/h, for the isotope's tabulated quadrupole moment Q (Stone, IAEA, INDC(NDS)-0833, 2021). A site's number counts its element's sites in the structure's order.", "Spin–orbit coupling is left out, which can move the gradients at and beside Pb. In our tests it moved some heavy elements' by next to nothing, and Bi's in Bi₂Se₃ by over half.", "We haven't compared a gradient at Pb with measurement, so the known error doesn't cover it.", "The remaining notes are on the crystal's structure and ground state.", "The gap in r²SCAN is typically 20 to 30% too narrow, by our tests.", "With spin–orbit coupling a gap in r²SCAN is usually too narrow, so it needn't be nearer the real one than the gap without."], "values": {"sites": {"Pb": {"Vzz_1e21_V_per_m2": -5.71, "asymmetry": 0.59}, "Zr": {"Vzz_1e21_V_per_m2": 1.38, "asymmetry": 0.0, "isotope": "91Zr", "quadrupole_coupling_size_MHz": 5.89, "highest_NQR_line_MHz": 1.77}, "Ti": {"Vzz_1e21_V_per_m2": 1.99, "asymmetry": 0.0, "Vzz_axis": "along c (towards a neighbouring O)", "isotope": "49Ti", "quadrupole_coupling_size_MHz": 11.9, "highest_NQR_line_MHz": 2.55}, "O1": {"Vzz_1e21_V_per_m2": -1.82, "asymmetry": 0.0, "isotope": "17O", "quadrupole_coupling_size_MHz": 1.12, "highest_NQR_line_MHz": 0.337}, "O2": {"Vzz_1e21_V_per_m2": -0.88, "asymmetry": 0.0, "isotope": "17O", "quadrupole_coupling_size_MHz": 0.546, "highest_NQR_line_MHz": 0.164}, "O3": {"Vzz_1e21_V_per_m2": -1.26, "asymmetry": 0.57, "isotope": "17O", "quadrupole_coupling_size_MHz": 0.779, "highest_NQR_line_MHz": 0.221}}}, "structure": {"cell": {"a": 5.646, "c": 4.325}, "sites": [["Pb", "2c", 0.5, 0, 0], ["Zr", "1a", 0, 0, 0.4383], ["Ti", "1b", 0.5, 0.5, 0.4484], ["O", "1a", 0, 0, 0.8945], ["O", "1b", 0.5, 0.5, 0.8512], ["O", "4d", 0.2583, 0.2583, 0.3533]], "relaxed_in": "r²SCAN", "starting_structure": "a calculated one from the Materials Project"}, "ground_state": {"method": "r²SCAN", "program": "dft", "energy_above_hull_meV_per_atom": 21, "magnetic_order": "none"}, "notes_on_the_results": {"notes": ["The remaining notes are on the crystal's structure and ground state.", "The crystal's relaxation began in space group P1 with 10 atoms in the primitive cell, and ended within 0.03 Å of the higher symmetry of space group P4mm."]}, "run_times": {"this_property": ["r²SCAN single point with electric field gradients (10 atoms, 280 k-points): 10 s on 16 vCPUs (AMD EPYC)."]}}